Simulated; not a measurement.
{"film": "Rh", "face": "Rh(111)", "precursor": "Rh(acac)(CO)2", "co_reactants": ["HI", "H2"], "abbreviations": {"Hacac": "acetylacetone (enol), C5H8O2", "acac": "acetylacetonate, C5H7O2"}, "about": "A calculated cycle of thermal atomic layer deposition (ALD), in growth on one face of the film itself, so it says nothing of nucleation on another material. Its values are calculated, and use a measurement only where they say so. The precursor and the process may never have been tried, and volatility wasn't calculated. * marks an adsorbed species, (g) a gas and (s) a solid. Formulas show which atoms are joined, and no multiple bonds.", "caveat": "In rev-vdW-DF2's tests of this slab with Cl, CO and an adatom, a finer k-mesh than the energies' moved an energy of adsorption by up to 0.01 eV (0.6%), a wider cell (where the site was the same) by 0.04 eV (2.1%), and more held layers by 0.06 eV (3.0%), where the percentages are of those energies' mean size. The clean slab has no moment in rev-vdW-DF2, but r²SCAN+rVV10 has a magnetic state that is 3 meV an atom lower, which isn't used.", "series": ["Thermal ALD on Rh(111) with HI and then H2, in which the metal's precursor changes", "Thermal ALD on Rh(111) from Rh(acac)(CO)2, in which the co-reactant changes", "Thermal ALD from Rh(acac)(CO)2 and HI and then H2, in which the film or its face changes"], "conditions": "Rh(acac)(CO)2 at 10 Pa for 2 s, then HI at 100 Pa for 10 s, then H2 at 100 Pa for 10 s, each followed by 5 s in vacuum.", "method": {"slab": "The slab was cut from the crystal at rev-vdW-DF2's lattice (a = 3.811 Å), and is 6.6 Å thick, with its lowest 50% of atoms held.", "dft": "Plane-wave PAW DFT in our DFT code. Each adsorbed fragment and each step was calculated alone on a slab about 11 to 14 Å wide. Learned potentials proposed poses and paths, and rev-vdW-DF2 gave the structures and the adsorbates' harmonic vibrations. r²SCAN+rVV10, optB88-vdW and RPBE are single points on those. optB88-vdW is close kin to rev-vdW-DF2, so their agreement shows little. RPBE has no dispersion, and can leave a molecule unbound on those structures, which acts as a false barrier to its landing, so its kinetics means little for bulky precursors.", "network": "The steps were listed by rule: the loss of each ligand, the scissions of small fragments, chosen transfers of H and of ligands, and the ways to volatile products. A step outside that list may be faster. A metal complex or silane that any of our cycles doses is taken only in the pose in which it lands, even where a step makes it on the face. Some have a form that is lower by 0.2 to about 2 eV, so such a step can be far too slow. A larger ligand breaks down only by the one or two routes that a rough search with the learned potential PET-MAD found easiest, and takes H in one order. That choice matters: for one Ru precursor, adding other cycles' carbon fragments cut the growth 7 to 600 times, and the precursor's own deposition thousands of times.", "rates": "Harmonic transition-state theory, on the adsorbates' own modes less a saddle's lowest, with those under 50 cm⁻¹ raised to that, and ideal gases with their full entropy. There's no tunnelling, and equivalent paths count once. Diffusion and a molecule's landing in its adsorbed state are assumed to have no barrier. An atom joins or leaves a solid, with no barrier, as a bare adatom. On a flat face a lone one usually lies well above the solid, so the last ligand may leave more easily at a real step or island. A metal atom can also do so with one of the face's O, as at a kink, and in a further run with one halogen. Either can give etching, which may or may not be real. Where DFT's layers of a compound film's own elements, or of Al or Zn, gather into islands, atoms also pass straight between those and the solids, which can speed etching as well as growth, though a step's values are a lone adatom's. Other atoms first have to leave theirs.", "simulation": "Our own mean-field rate equations, with 15 sites a nm² and nothing fitted to measurements, ran from the clean face for up to 100 cycles. Residues can go on building up for thousands, so even a growth that isn't marked as still changing may later fall, or stop. By-products never return, one with a metal, Si or B but no C or H leaves no faster than its vapour pressure in that functional allows (where it isn't also a reactant, and the calculated solids and 100 Pa of O2 can make it up; RPBE's is often many powers of ten above the others', and can give false etching), and the face keeps its structure. In a cycle, residues stay on top and block the face, and a solid that their chemical potentials favour is only noted. The precursor was also run by itself, on the steps that all its cycles on this face share, and once more with its metal's carbides, nitrides, oxides and phosphides free to grow and one atomic layer of the film within reach. Any carbon of its own can also become graphite, with no barrier, in a third such run, and in no other. In those three its own O, and its N except on a nitride, are crowded as its other fragments are. No other solid has a surface of its own, so the model can miss the growth of an oxide that ends a real window. The cycles ended sooner only where they repeated exactly, or were very slow to integrate. Any others are marked as still changing if their deposit varied by over 5% plus 0.005 atoms a nm² in the last 30, unless they swing. A swing's mean can depend on the time steps. Bare foreign adatoms that are under 1e-20 a site name no solid, unless the face also holds islands of them, or bare carbon chains.", "crowding": "A fragment's binding weakens as in DFT's layers of it, or of one with the same two or more atoms other than H, and steeply beyond the densest, which a small cell can make too sharp for a large ligand. Any other, and NH3, is raised by the layer's spreading pressure times its van der Waals footprint, and if it's volatile by at most its binding. Any attraction in DFT's layers is left out, unless single atoms gather into islands. A gas with a calculated vapour pressure counts as volatile above 1e-4 Pa, a sharp switch that can itself start or stop the growth. Only this cycle's own layers lend their curves, so another cycle on this face may crowd the same fragment differently. A molecule that may lie on top of the layer takes almost no room, so one that evaporates slowly can pile up past a layer. A metal complex's saddle is raised as its reactants are, and any other by the mean of its two sides. There are no hydrogen bonds between unlike species, so NH3 and H2O are hindered too much. In 5678 of our rev-vdW-DF2 calculations of a fragment or a saddle in a layer of another, made after this rule was chosen, the mean rise was 0.52 eV, and 0.80 eV by this rule, whose mean error was 0.50 eV (77% of the rises' mean size). 40% of those layers were of O, CO, Cl or F, and 75% on pure metals. A full layer can jam, since a step's products need their whole size in it, which can give a false lack of growth. Growth can be very sensitive to those sizes: making one residue 7% smaller cut one cycle's a hundredfold, and giving fragments that differ only in H their own sizes, in place of one, moved some onsets by over 200 K, in several functionals alike. The model also assumes that H crowds only H, that bare metal atoms crowd only each other, that a co-reactant's own O, N, halogen, Si, B, Al or Zn species crowd only each other (but for O beside a halide or oxide precursor), and that all the rest crowd each other. In DFT's layers those groups do crowd each other. The assumption stands in for a real layer's defects and for reactions on top of it, so the groups' amounts can add up to more than a real face holds. One further run has a single group. Where a layer was calculated in two cells, and its lone fragment binds more strongly in the wider one than in the narrower, that gain is left out, as is any smaller repulsion."}, "checks_against_measurements": ["This model missed our pass mark against published processes (70% of each outcome right, and temperatures within 50 K, better than guessing their median and 75% in order). So did an earlier version, whose cases guided its changes. It ran at its own doses, on flat faces, and is fitted to no case, but wasn't built blind to any. Growth counted, self-limited or not, at any temperature that the paper tried, unless one foreign solid stayed favoured. The figures are rev-vdW-DF2's. Its new cases are too few for a pass. Of 6 processes that grew the metal, it grew it in 3, but all of those are just old cases with one more dose. In 6 that grew an oxide or a nitride, it grew no metal, but nothing else either. For 7 precursors, its temperatures of decomposition were a mean 219 K from the published ones (42% of the absolute temperature; +162 K with its sign), or 120 K (23%; +40 K) if their carbon can become graphite, against 85 K for guessing their median. Many of the published ones are only upper bounds, and one is disputed. On the old cases, which are no test of the changes, it grew the metal in 19 of the 24 that did (RPBE in 4, and rev-vdW-DF2 in 2 if every adsorbate crowds every other), and wrongly in 3 of the 11 that didn't. It was off by 78 K (16%; +58 K) in 18 lowest reported temperatures of growth, against 47 K for guessing, and by 267 K (50%; +255 K) in 8 of decomposition, or 126 K (24%; +37 K) with graphite, against 86 K. Temperatures outside 50 to 650 °C count as those ends, and without graphite 9 of the 15 precursors didn't decompose below 650 °C. Most of the processes that grew the metal burn the ligands of Ru, Rh or Ir, and none confirms the model's growth from a chloride, or of a silicide or an aluminide.", "Against the tabulated enthalpies of 26 whole reactions of 12 precursors (halides, carbonyls and RuO₄), for each molecule of precursor, the mean absolute error was 1.57 eV (47% of the mean size) in rev-vdW-DF2, 1.59 (47%) in r²SCAN+rVV10, 1.94 (57%) in optB88-vdW and 1.76 (52%) in RPBE. Every one was too far uphill in every method, so the methods' spread doesn't show this error. VASP repeated three of them in all but RPBE, and was a further 0.05 to 0.36 eV uphill (2% to 13% of the error). In rev-vdW-DF2, 93 differences between them of over 0.3 eV (5.1 on average) were 15% off, and 95% had the right sign. So rev-vdW-DF2 missed our pass mark (0.5 eV and 15%). For 3 that burn two precursors' ligands, the mean absolute error was 5.53 eV (8.9% of the mean size) in rev-vdW-DF2, 4.46 (7.1%) in r²SCAN+rVV10, 5.67 (9.1%) in optB88-vdW and 4.88 (7.8%) in RPBE. So rev-vdW-DF2 missed our pass mark (the same).", "Against 15 barriers of small molecules on Ru, Rh, Ir and NiAl, derived from measurements (three are those of functionals that match molecular beams, one of them RPBE), the mean absolute error was 0.41 eV (46% of the mean size) in rev-vdW-DF2, 0.50 (55%) in r²SCAN+rVV10, 0.35 (39%) in optB88-vdW and 0.16 (18%) in RPBE. On average rev-vdW-DF2 put the 7 from the gas 0.56 eV (77%) too low, the 5 splittings on the surface 0.29 eV (31%) too low and the 3 recombinations 0.28 eV (22%) too high. In rev-vdW-DF2, 29 differences between them of over 0.2 eV (0.87 on average) were 58% off, and 86% had the right sign. So rev-vdW-DF2 missed our pass mark (0.2 eV and 25%, with differences under 50% off and 85% right in sign). RPBE met it. Trends between faces are barely tested. No measured case had a halogen, a precursor or a large ligand, or was on Mo or a silicide.", "Against 9 binding energies of H, O and small molecules on Ru, Rh and Ir, derived from measurements, the mean absolute error was 0.33 eV (29% of the mean size) in rev-vdW-DF2, 0.49 (43%) in r²SCAN+rVV10, 0.33 (29%) in optB88-vdW and 0.29 (25%) in RPBE. In rev-vdW-DF2, all of them were too strong. RPBE's error is mostly that of NH₃ and two alkanes, which it binds too weakly or not at all. In rev-vdW-DF2, 7 differences between them of over 0.2 eV (0.61 on average) were 25% off, and 100% had the right sign. So rev-vdW-DF2 missed our pass mark (0.2 eV and 25%, with differences under 50% off and 85% right in sign). Trends between faces are barely tested. No measured case had a halogen, a precursor or a large ligand, or was on Mo or a compound."], "this_network": {"fragments": 60, "steps": {"with a saddle": 85, "with no saddle on their lowest proposed path": 2, "dropped, since a fragment of theirs falls apart by itself": 1}, "layers": 12}, "how_steps_are_given": "Each functional's list is the reaction energy and the barrier (electronic, in eV), and log10 of the rate constant per second at 200, 300 and 400 °C. All are for the bare face, and count from reactants that lie apart, so crowding changes them. A rate is the constant times each reactant's coverage, and a landing's is for one site at its dose's pressure. The bonds and the prefactor are rev-vdW-DF2's, and the prefactor goes with the electronic barrier at 300 °C. The lists of fastest steps rank only scissions, chosen transfers and desorption, and not additions or most other reverse steps, which may be faster.", "cycle": {"simulation": "rev-vdW-DF2's at 250 °C", "outcome": "self-limited growth", "its last cycle's balance for each Rh atom, to two figures, without traces but with side reactions, which an endless supply of gas can make huge": "Rh(acac)(CO)2(g) + 2400 HI(g) → Rh(s) + 0.064 CH2CO(g) + 0.049 C2H4(g) + 0.22 C2H2(g) + 3.9 CO(g) + 1200 H2(g) + 1200 I2(g) + 2.4 CH4(g)", "doubt": "For its gases to leave at 250 °C, the model's crowding has to weaken their binding: I2's by at least 2.7 eV. On a real face they may stay, or react in another way.", "route": "One closed route along that cycle's net flows, for one unit of Rh. Others run beside it, so its net reaction needn't be the balance. On balance this route takes up no HI.", "net": {"reaction": "Rh(acac)(CO)2(g) + 5/2 H2(g) → Rh(s) + 4 CO(g) + 3 CH4(g)", "electronic energy, and free energy at 200, 300 and 400 °C with each gas at 1 bar, in eV": {"rev-vdW-DF2": [1.28, -1.34, -1.89, -2.42], "r²SCAN+rVV10": [1.31, -1.31, -1.86, -2.39], "optB88-vdW": [1.18, -1.44, -1.99, -2.52], "RPBE": [0.47, -2.14, -2.69, -3.22]}, "agreement": "The functionals agree on the sign at 300 °C, where they differ by up to 0.83 eV, or 39% of its mean size.", "by_other_methods": {"about": "Enthalpy at 298 K, partly from measurement. The gases and the solid's free atoms are in each method, in Gaussians, with rev-vdW-DF2's vibrations. The atoms condense by their elements' measured enthalpies of sublimation (CRC Handbook, 2000), and a compound forms from its elements in rev-vdW-DF2. It has no spin–orbit coupling, whose lowering of a heavy atom would put deposition further downhill. No rate or simulation uses it. Against the tabulated enthalpies of 12 reductions of gaseous halides and oxides by H₂, the mean absolute error was 0.46 eV (20% of the mean size) in ωB97M-V, 0.55 (23%) in ωB97M(2) and 0.35 (15%) in CCSD(T). So ωB97M-V missed our pass mark (0.5 eV and 15%). On the 26 reactions by which the slabs' methods were checked, the mean absolute error was 0.72 eV (21% of the mean size) in ωB97M-V, 0.85 (25%) in ωB97M(2) and 0.32 (9.4%) in CCSD(T). On the 3 that burn ligands, the mean absolute error was 1.68 eV (2.7% of the mean size) in ωB97M-V, 1.68 (2.7%) in ωB97M(2) and 0.32 (2.1%) in CCSD(T) (on the 1 that gave a value). No scored case had Rh or Ir.", "enthalpy_at_25_°C_eV": {"CCSD(T)": -0.34, "ωB97M-V": -0.63, "ωB97M(2)": -0.1}}}, "doses": [{"dose": "Rh(acac)(CO)2", "sum": "Rh(acac)(CO)2(g) → Rh(s) + 4 CO(g) + 11/4 H2(g) + 3/2 CHC*", "steps": [{"step": "Rh(acac)(CO)2(g) → Rh(acac)(CO)2*", "rev-vdW-DF2": [-3.27, 0.0, 3.7, 3.7, 3.6], "r²SCAN+rVV10": [-3.95, 0.0, 3.7, 3.7, 3.6], "optB88-vdW": [-3.27, 0.0, 3.7, 3.7, 3.6], "RPBE": [-0.67, 0.0, 3.7, 3.1, 2.4]}, {"step": "Rh(acac)(CO)2* → Rh(CH3C(O)CHC(CH2)O)(CO)2* + H*", "rev-vdW-DF2": [-0.44, 0.35, 10.5, 10.9, 11.2], "r²SCAN+rVV10": [-0.55, 0.33, 10.7, 11.1, 11.4], "optB88-vdW": [-0.37, 0.43, 9.6, 10.2, 10.6], "RPBE": [-0.31, 0.42, 9.7, 10.3, 10.7], "bonds_at_the_saddle": "C–H 1.41 Å", "log10_prefactor": 14.0}, {"step": "Rh(CH3C(O)CHC(CH2)O)(CO)2* → Rh(CO)2* + CH3C(O)CHC(CH2)O*", "note": "Its top is the highest of several saddles.", "rev-vdW-DF2": [0.36, 1.0, 3.4, 5.2, 6.5], "r²SCAN+rVV10": [0.27, 1.09, 2.4, 4.4, 5.8], "optB88-vdW": [0.47, 1.01, 3.3, 5.2, 6.5], "RPBE": [0.46, 0.9, 4.5, 6.1, 7.3], "bonds_at_the_saddle": "Rh–O 2.11 Å", "log10_prefactor": 14.0}, {"step": "CH3C(O)CHC(CH2)O* → CH2C(O)CHC(CH2)O* + H*", "rev-vdW-DF2": [-0.4, 0.26, 10.7, 10.9, 11.1], "r²SCAN+rVV10": [-0.52, 0.2, 11.3, 11.4, 11.6], "optB88-vdW": [-0.29, 0.39, 9.3, 9.8, 10.2], "RPBE": [-0.12, 0.52, 7.9, 8.7, 9.2], "bonds_at_the_saddle": "C–H 1.44 Å", "log10_prefactor": 13.2}, {"step": "CH2C(O)CHC(CH2)O* → CH2C(O)CHC(CH)O* + H*", "rev-vdW-DF2": [0.54, 1.13, 3.2, 5.1, 6.4], "r²SCAN+rVV10": [0.63, 1.24, 2.0, 4.1, 5.5], "optB88-vdW": [0.62, 1.2, 2.4, 4.4, 5.8], "RPBE": [0.38, 0.99, 4.7, 6.3, 7.4], "bonds_at_the_saddle": "C–H 1.58 Å", "log10_prefactor": 15.0}, {"step": "CH2C(O)CHC(CH)O* → CH2C(O)CHCO* + CH*", "rev-vdW-DF2": [-0.68, 0.52, 7.8, 8.7, 9.4], "r²SCAN+rVV10": [-0.86, 0.52, 7.8, 8.7, 9.4], "optB88-vdW": [-0.59, 0.6, 7.0, 8.1, 8.8], "RPBE": [-0.45, 0.65, 6.4, 7.6, 8.4], "bonds_at_the_saddle": "C–C 1.82 Å", "log10_prefactor": 13.3}, {"step": "CH2C(O)CHCO* → CH2C(CH)O* + CO*", "rev-vdW-DF2": [-0.26, 0.82, 5.4, 6.9, 7.9], "r²SCAN+rVV10": [-0.28, 0.91, 4.4, 6.1, 7.3], "optB88-vdW": [-0.23, 0.81, 5.5, 7.0, 8.0], "RPBE": [-0.44, 0.6, 7.7, 8.8, 9.6], "bonds_at_the_saddle": "C–C 1.83 Å", "log10_prefactor": 14.1}, {"step": "CH2C(CH)O* → CH2C(C)O* + H*", "rev-vdW-DF2": [-0.1, 0.45, 10.3, 10.9, 11.4], "r²SCAN+rVV10": [-0.17, 0.56, 9.1, 10.0, 10.6], "optB88-vdW": [-0.02, 0.47, 10.1, 10.8, 11.3], "RPBE": [-0.04, 0.23, 12.6, 12.9, 13.1], "bonds_at_the_saddle": "C–H 1.55 Å", "log10_prefactor": 14.9}, {"step": "Rh(CO)2* → Rh(CO)* + CO*", "rev-vdW-DF2": [0.16, 0.29, 10.0, 10.6, 11.0], "r²SCAN+rVV10": [0.25, 0.35, 9.4, 10.1, 10.5], "optB88-vdW": [0.13, 0.24, 10.6, 11.0, 11.4], "RPBE": [0.0, 0.12, 11.8, 12.0, 12.2], "bonds_at_the_saddle": "Rh–O 3.14 Å", "log10_prefactor": 13.1}, {"step": "CH2C(C)O* → CH2CO* + C*", "rev-vdW-DF2": [-0.29, 0.55, 8.4, 9.3, 10.0], "r²SCAN+rVV10": [-0.39, 0.65, 7.3, 8.5, 9.3], "optB88-vdW": [-0.27, 0.54, 8.5, 9.4, 10.1], "RPBE": [-0.27, 0.39, 10.1, 10.8, 11.2], "bonds_at_the_saddle": "C–C 1.99 Å", "log10_prefactor": 14.2}, {"step": "CH2CO* → CHCO* + H*", "rev-vdW-DF2": [-0.17, 0.5, 9.6, 10.3, 10.8], "r²SCAN+rVV10": [-0.14, 0.56, 8.9, 9.7, 10.3], "optB88-vdW": [-0.12, 0.55, 9.0, 9.8, 10.4], "RPBE": [-0.26, 0.4, 10.6, 11.2, 11.6], "bonds_at_the_saddle": "C–H 1.54 Å", "log10_prefactor": 14.7}, {"step": "CHCO* → CO* + CH*", "rev-vdW-DF2": [-1.19, 0.24, 11.0, 11.4, 11.7], "r²SCAN+rVV10": [-1.33, 0.2, 11.4, 11.8, 12.0], "optB88-vdW": [-1.13, 0.32, 10.1, 10.7, 11.0], "RPBE": [-1.11, 0.31, 10.2, 10.8, 11.1], "bonds_at_the_saddle": "C–C 1.59 Å", "log10_prefactor": 13.5}, {"step": "Rh(CO)* → Rh* + CO*", "rev-vdW-DF2": [0.14, 0.35, 9.2, 9.9, 10.3], "r²SCAN+rVV10": [0.17, 0.31, 9.6, 10.2, 10.6], "optB88-vdW": [0.18, 0.34, 9.3, 9.9, 10.4], "RPBE": [0.25, 0.42, 8.5, 9.3, 9.8], "bonds_at_the_saddle": "Rh–C 2.54 Å", "log10_prefactor": 12.9}, {"step": "CO* → CO(g)", "times": "4", "rev-vdW-DF2": [2.1, 2.1, -5.7, -1.9, 0.7], "r²SCAN+rVV10": [2.3, 2.3, -7.8, -3.7, -0.8], "optB88-vdW": [2.0, 2.0, -4.6, -1.0, 1.5], "RPBE": [1.58, 1.58, -0.2, 2.7, 4.6], "log10_prefactor": 16.6}, {"step": "Rh* → Rh(s)", "reaction_energy_eV": {"rev-vdW-DF2": -1.55, "r²SCAN+rVV10": -1.62, "optB88-vdW": -1.47, "RPBE": -1.36}}, {"step": "2 CH* → C2H2*", "times": "3/2", "rev-vdW-DF2": [0.46, 1.14, 0.6, 2.8, 4.3], "r²SCAN+rVV10": [0.57, 1.21, -0.1, 2.1, 3.7], "optB88-vdW": [0.4, 1.13, 0.7, 2.9, 4.4], "RPBE": [0.4, 1.13, 0.8, 2.9, 4.4], "bonds_at_the_saddle": "C–C 2.31 Å", "log10_prefactor": 12.8}, {"step": "C2H2* → CHC* + H*", "times": "3/2", "rev-vdW-DF2": [0.27, 0.97, 4.6, 6.2, 7.3], "r²SCAN+rVV10": [0.17, 0.93, 5.1, 6.6, 7.7], "optB88-vdW": [0.4, 1.09, 3.3, 5.1, 6.4], "RPBE": [0.39, 1.09, 3.3, 5.1, 6.4], "bonds_at_the_saddle": "C–H 1.61 Å", "log10_prefactor": 14.7}, {"step": "C* + H* → CH*", "rev-vdW-DF2": [-0.28, 0.74, 5.5, 6.9, 7.8], "r²SCAN+rVV10": [-0.17, 0.82, 4.7, 6.2, 7.3], "optB88-vdW": [-0.35, 0.74, 5.5, 6.9, 7.9], "RPBE": [-0.37, 0.73, 5.6, 7.0, 8.0], "bonds_at_the_saddle": "C–H 1.61 Å", "log10_prefactor": 13.4}, {"step": "2 H* → H2*, with no saddle by assumption", "times": "11/4", "note": "Many starts of H2* fell apart as they relaxed on the learned potential PET-MAD, so the simulation lets it split and rejoin with no saddle, beside any path that has one. DFT didn't test that.", "reaction_energy_eV": {"rev-vdW-DF2": 0.57, "r²SCAN+rVV10": 0.62, "optB88-vdW": 0.53, "RPBE": 0.53}}, {"step": "H2* → H2(g)", "times": "11/4", "rev-vdW-DF2": [0.47, 0.47, 9.4, 10.2, 10.7], "r²SCAN+rVV10": [0.65, 0.65, 7.4, 8.6, 9.3], "optB88-vdW": [0.39, 0.39, 10.3, 10.9, 11.3], "RPBE": [0.22, 0.22, 12.0, 12.3, 12.6], "log10_prefactor": 14.3}]}, {"dose": "H2", "sum": "21/4 H2(g) + 3/2 CHC* → 3 CH4(g)", "steps": [{"step": "H2(g) → H2*", "times": "21/4", "rev-vdW-DF2": [-0.47, 0.0, 5.8, 5.7, 5.7], "r²SCAN+rVV10": [-0.65, 0.0, 5.8, 5.7, 5.7], "optB88-vdW": [-0.39, 0.0, 5.8, 5.7, 5.7], "RPBE": [-0.22, 0.0, 5.8, 5.7, 5.7]}, {"step": "H2* → 2 H*", "times": "21/4", "rev-vdW-DF2": [-0.57, 0.02, 13.0, 13.1, 13.1], "r²SCAN+rVV10": [-0.62, 0.01, 13.0, 13.1, 13.1], "optB88-vdW": [-0.53, 0.04, 13.0, 13.1, 13.1], "RPBE": [-0.53, 0.03, 13.0, 13.1, 13.1], "bonds_at_the_saddle": "H–H 1.17 Å", "log10_prefactor": 13.3}, {"step": "CHC* + H* → C2H2*", "times": "3/2", "rev-vdW-DF2": [-0.27, 0.7, 6.0, 7.3, 8.3], "r²SCAN+rVV10": [-0.17, 0.75, 5.4, 6.8, 7.8], "optB88-vdW": [-0.4, 0.7, 6.0, 7.3, 8.3], "RPBE": [-0.39, 0.7, 6.0, 7.3, 8.2], "bonds_at_the_saddle": "C–H 1.61 Å", "log10_prefactor": 13.5}, {"step": "C2H2* → 2 CH*", "times": "3/2", "rev-vdW-DF2": [-0.46, 0.68, 6.0, 7.1, 8.0], "r²SCAN+rVV10": [-0.57, 0.65, 6.3, 7.4, 8.2], "optB88-vdW": [-0.4, 0.73, 5.4, 6.7, 7.6], "RPBE": [-0.4, 0.72, 5.5, 6.8, 7.7], "bonds_at_the_saddle": "C–C 2.31 Å", "log10_prefactor": 13.1}, {"step": "CH* + H* → CH2*", "times": "3", "rev-vdW-DF2": [0.59, 0.64, 6.3, 7.5, 8.4], "r²SCAN+rVV10": [0.65, 0.69, 5.7, 7.1, 8.0], "optB88-vdW": [0.56, 0.64, 6.3, 7.6, 8.4], "RPBE": [0.55, 0.62, 6.6, 7.8, 8.6], "bonds_at_the_saddle": "C–H 1.44 Å", "log10_prefactor": 13.2}, {"step": "CH2* + H* → CH3*", "times": "3", "rev-vdW-DF2": [0.18, 0.59, 6.7, 7.9, 8.7], "r²SCAN+rVV10": [0.23, 0.64, 6.1, 7.4, 8.3], "optB88-vdW": [0.12, 0.58, 6.8, 7.9, 8.8], "RPBE": [0.14, 0.58, 6.8, 7.9, 8.8], "bonds_at_the_saddle": "C–H 1.58 Å", "log10_prefactor": 13.1}, {"step": "CH3* + H* → CH4*", "times": "3", "rev-vdW-DF2": [0.05, 0.67, 6.7, 8.0, 9.0], "r²SCAN+rVV10": [0.22, 0.79, 5.3, 6.9, 8.1], "optB88-vdW": [-0.15, 0.57, 7.7, 8.9, 9.8], "RPBE": [-0.47, 0.44, 9.0, 10.0, 10.7], "bonds_at_the_saddle": "C–H 1.55 Å", "log10_prefactor": 13.9}, {"step": "CH4* → CH4(g)", "times": "3", "rev-vdW-DF2": [0.14, 0.14, 11.2, 11.3, 11.3], "r²SCAN+rVV10": [0.21, 0.21, 10.6, 10.8, 10.9], "optB88-vdW": [0.19, 0.19, 10.8, 10.9, 11.0], "RPBE": [-0.11, 0.0, 13.0, 13.1, 13.1], "log10_prefactor": 12.6}]}]}, "competing_reactions": {"fastest_steps_of_each_reactant_and_ligand": {"Rh(acac)(CO)2*": [{"step": "Rh(acac)(CO)2* → Rh(acac)(CO)* + CO*", "rev-vdW-DF2": [-0.12, 0.24, 10.6, 11.0, 11.3], "r²SCAN+rVV10": [-0.1, 0.23, 10.6, 11.1, 11.4], "optB88-vdW": [-0.08, 0.25, 10.5, 10.9, 11.3], "RPBE": [-0.17, 0.24, 10.6, 11.0, 11.3], "bonds_at_the_saddle": "Rh–C 2.66 Å", "log10_prefactor": 13.1}, {"step": "Rh(acac)(CO)2* → Rh(CH3C(O)CHC(CH2)O)(CO)2* + H*", "values": "as above"}, {"step": "Rh(acac)(CO)2* → Rh(CO)2* + acac*", "note": "Its top is the highest of several saddles.", "rev-vdW-DF2": [0.21, 0.96, 3.4, 5.1, 6.4], "r²SCAN+rVV10": [0.13, 0.95, 3.4, 5.2, 6.4], "optB88-vdW": [0.35, 0.98, 3.1, 4.9, 6.2], "RPBE": [0.41, 0.9, 4.0, 5.6, 6.8], "bonds_at_the_saddle": "Rh–O 2.63 Å", "log10_prefactor": 13.6}, {"step": "Rh(acac)(CO)2* → Rh(acac)(CO)2(g)", "rev-vdW-DF2": [3.27, 3.27, -15.3, -9.2, -5.0], "r²SCAN+rVV10": [3.95, 3.95, -22.5, -15.2, -10.1], "optB88-vdW": [3.27, 3.27, -15.3, -9.3, -5.0], "RPBE": [0.67, 0.67, 12.4, 13.1, 13.1], "log10_prefactor": 19.5}], "HI*": [{"step": "acac* + HI* → Hacac* + I*", "note": "Its lowest proposed path had no saddle. Any further barrier is the height of a pose on that path over the lowest one.", "rev-vdW-DF2": [-1.92, 0.0, 13.0, 13.1, 12.9], "r²SCAN+rVV10": [-2.09, 0.0, 13.0, 13.1, 13.1], "optB88-vdW": [-1.82, 0.0, 12.9, 12.8, 12.7], "RPBE": [-1.77, 0.12, 11.0, 11.1, 11.3], "log10_prefactor": 13.1}, {"step": "HI* → H* + I*", "note": "Its lowest proposed path had no saddle. Any further barrier is the height of a pose on that path over the lowest one.", "rev-vdW-DF2": [-2.03, 0.0, 13.0, 13.1, 13.1], "r²SCAN+rVV10": [-2.27, 0.0, 13.0, 13.1, 13.1], "optB88-vdW": [-1.93, 0.0, 13.0, 13.1, 13.1], "RPBE": [-1.83, 0.0, 13.0, 13.1, 13.1], "log10_prefactor": 13.1}, {"step": "HI* + O* → OH* + I*", "rev-vdW-DF2": [-1.74, 0.0, 13.0, 12.8, 12.7], "r²SCAN+rVV10": [-1.98, 0.0, 13.0, 13.0, 12.9], "optB88-vdW": [-1.67, 0.0, 12.4, 12.4, 12.3], "RPBE": [-1.54, 0.11, 11.1, 11.3, 11.4], "bonds_at_the_saddle": "I–H 1.71 Å, H–O 1.87 Å", "log10_prefactor": 12.8}, {"step": "HI* → HI(g)", "rev-vdW-DF2": [0.76, 0.76, 6.8, 8.0, 8.9], "r²SCAN+rVV10": [0.9, 0.9, 5.3, 6.9, 7.9], "optB88-vdW": [0.77, 0.77, 6.7, 8.0, 8.9], "RPBE": [0.15, 0.15, 13.0, 13.1, 13.1], "log10_prefactor": 14.7}], "H2*": [{"step": "H2* → 2 H*", "values": "as above"}, {"step": "H2* → H2(g)", "values": "as above"}], "acac*": [{"step": "acac* + HI* → Hacac* + I*", "values": "as above"}, {"step": "acac* → CH3C(O)CHC(CH2)O* + H*", "rev-vdW-DF2": [-0.29, 0.39, 10.5, 11.1, 11.4], "r²SCAN+rVV10": [-0.41, 0.32, 11.2, 11.6, 11.9], "optB88-vdW": [-0.25, 0.46, 9.8, 10.4, 10.9], "RPBE": [-0.26, 0.43, 10.1, 10.7, 11.2], "bonds_at_the_saddle": "C–H 1.42 Å", "log10_prefactor": 14.5}], "CO*": [{"step": "CO* → CO(g)", "values": "as above"}, {"step": "CO* → C* + O*", "rev-vdW-DF2": [0.96, 2.8, -16.9, -11.8, -8.2], "r²SCAN+rVV10": [0.79, 2.83, -17.2, -12.1, -8.4], "optB88-vdW": [1.0, 2.84, -17.4, -12.2, -8.5], "RPBE": [1.24, 3.04, -19.5, -13.9, -10.0], "bonds_at_the_saddle": "C–O 1.86 Å", "log10_prefactor": 12.8}]}, "the_precursor_alone": {"about": "One dose and purge of the precursor on the clean face at 400 °C, in rev-vdW-DF2's simulation.", "gases_given_off_less_taken_up_per_nm2": {"CO(g)": 180, "H2(g)": 93, "C2H2(g)": 57, "Rh(acac)(CO)2(g)": -51, "CH2CO(g)": 30}, "left_on_each_nm2": {"C2*": 4.8, "C*": 1.1, "CHC*": 0.07}, "one_of_its_routes": "Rh(acac)(CO)2(g) → Rh(s) + CH2CO(g) + C2H2(g) + 3 CO(g) + 3/2 H2(g)", "steps": [{"step": "Rh(acac)(CO)2(g) → Rh(acac)(CO)2*", "values": "as above"}, {"step": "Rh(acac)(CO)2* → Rh(CH3C(O)CHC(CH2)O)(CO)2* + H*", "values": "as above"}, {"step": "Rh(CH3C(O)CHC(CH2)O)(CO)2* → Rh(CO)2* + CH3C(O)CHC(CH2)O*", "values": "as above"}, {"step": "CH3C(O)CHC(CH2)O* → CH2C(O)CHC(CH2)O* + H*", "values": "as above"}, {"step": "CH2C(O)CHC(CH2)O* → CH2C(O)CHC(CH)O* + H*", "values": "as above"}, {"step": "CH2C(O)CHC(CH)O* → CH2C(O)CHCO* + CH*", "values": "as above"}, {"step": "CH2C(O)CHCO* → CH2C(CH)O* + CO*", "values": "as above"}, {"step": "CH2C(CH)O* → CH2C(C)O* + H*", "values": "as above"}, {"step": "Rh(CO)2* → Rh(CO)* + CO*", "values": "as above"}, {"step": "CH2C(C)O* → CH2CO* + C*", "values": "as above"}, {"step": "CH2CO* → CH2CO(g)", "rev-vdW-DF2": [1.78, 1.78, -0.5, 2.7, 4.9], "r²SCAN+rVV10": [2.08, 2.08, -3.7, 0.0, 2.6], "optB88-vdW": [1.71, 1.71, 0.2, 3.3, 5.4], "RPBE": [0.81, 0.81, 9.8, 11.2, 12.1], "log10_prefactor": 18.3}, {"step": "Rh(CO)* → Rh* + CO*", "values": "as above"}, {"step": "CO* → CO(g)", "times": "3", "values": "as above"}, {"step": "C* + H* → CH*", "values": "as above"}, {"step": "2 CH* → C2H2*", "values": "as above"}, {"step": "C2H2* → C2H2(g)", "rev-vdW-DF2": [2.86, 2.86, -13.0, -7.8, -4.2], "r²SCAN+rVV10": [3.15, 3.15, -16.1, -10.4, -6.4], "optB88-vdW": [2.71, 2.71, -11.5, -6.6, -3.1], "RPBE": [2.1, 2.1, -5.0, -1.2, 1.5], "log10_prefactor": 17.3}, {"step": "2 H* → H2*", "times": "3/2", "rev-vdW-DF2": [0.57, 0.59, 7.6, 8.9, 9.8], "r²SCAN+rVV10": [0.62, 0.63, 7.1, 8.5, 9.4], "optB88-vdW": [0.53, 0.57, 8.1, 9.3, 10.1], "RPBE": [0.53, 0.55, 8.1, 9.3, 10.1], "bonds_at_the_saddle": "H–H 1.17 Å", "log10_prefactor": 14.1}, {"step": "H2* → H2(g)", "times": "3/2", "values": "as above"}, {"step": "Rh* → Rh(s)", "values": "as above"}]}, "by_thermodynamics": {"about": "Each reactant's most favourable overall reaction by itself or with the film, whatever its rate, among the calculated solids and this network's gases, by rev-vdW-DF2's free energy at 300 °C.", "Rh(acac)(CO)2": {"reaction": "Rh(acac)(CO)2(g) → Rh(s) + 13/4 C(s) + 2 CO2(g) + 7/4 CH4(g)", "electronic energy, and free energy at 200, 300 and 400 °C with each gas at 1 bar, in eV": {"rev-vdW-DF2": [-2.56, -4.16, -4.47, -4.76], "r²SCAN+rVV10": [-2.56, -4.16, -4.46, -4.75], "optB88-vdW": [-2.48, -4.07, -4.38, -4.67], "RPBE": [-2.2, -3.8, -4.1, -4.4]}, "agreement": "The functionals agree on the sign at 300 °C, where they differ by up to 0.37 eV, or 9% of its mean size."}, "HI": {"reaction": "1/3 Rh(s) + HI(g) → 1/3 RhI3(s) + 1/2 H2(g)", "electronic energy, and free energy at 200, 300 and 400 °C with each gas at 1 bar, in eV": {"rev-vdW-DF2": [-0.74, -0.26, -0.17, -0.08], "r²SCAN+rVV10": [-0.83, -0.35, -0.25, -0.16], "optB88-vdW": [-0.85, -0.37, -0.28, -0.19], "RPBE": [-0.3, 0.19, 0.28, 0.37]}, "agreement": "The functionals disagree on the sign at 300 °C, where they differ by up to 0.56 eV, or 229% of its mean size."}, "H2": "none"}, "decomposition_in_the_gas": {"method": "Single points in Gaussian bases in our DFT code, on PBE0-D3(BJ) structures, for the single steps that a search with the learned potential OrbMol-v2 found likeliest. Saddles have transition-state theory's rates, and bonds that break without one a ceiling, from rejoining at every collision. The rates are for 10 Pa of the vapour in 100 Pa of N2, and are forward ones alone, so less is lost where the products rejoin. Surfaces, chains and routes of several steps aren't counted, and can be far faster. Against 5 measured rates of silanes' and aluminium alkyls' eliminations at high pressure, the rates were off by a mean factor of 18.1 in ωB97M-V, 19.8 in PBE0-D3(BJ) and 86.0 in r²SCAN-D4. As free-energy barriers, in ωB97M-V, 8 differences between them of over 0.2 eV (0.68 on average) were 29% off, and 100% had the right sign. So ωB97M-V missed our pass mark (tenfold, with differences under 50% off and 85% right in sign). No transition metal's rate was checked, nor the slowing at low pressure. These rates aren't in the simulation.", "Rh(acac)(CO)2": {"no_result": "It isn't given here."}, "HI": {"fastest_at_400_°C": "HI → H + I", "log10 of a ceiling on the calculated channels' forward rate per second at 200, 300 and 400 °C": {"ωB97M-V": [-24.1, -18.8, -15.0], "PBE0-D3(BJ)": [-24.3, -18.9, -15.1], "r²SCAN-D4": [-24.6, -19.2, -15.3], "ωB97M(2)": [-24.9, -19.4, -15.6], "CCSD(T)": [-25.1, -19.6, -15.7]}}, "H2": {"fastest_at_400_°C": "H2 → 2 H", "log10 of a ceiling on the calculated channels' forward rate per second at 200, 300 and 400 °C": {"ωB97M-V": [-39.8, -31.6, -25.8], "PBE0-D3(BJ)": [-38.0, -30.1, -24.5], "r²SCAN-D4": [-39.4, -31.3, -25.6], "ωB97M(2)": [-39.8, -31.6, -25.8], "CCSD(T)": [-40.2, -31.9, -26.1]}}}}, "simulated_growth": {"about": "Simulated every 25 °C. Growth is the metal's atoms a nm² in the last cycle, and counts from 0.15. It's unlimited, as in chemical vapour deposition, if it's over 30 or if a dose of the precursor by itself still deposits over a quarter as much after 200 to 1,900 s of it, on the shared steps, which lack any traps or routes that this cycle's add. That deposit may then still be changing, by tenfold or more. What one reactant deposits otherwise is named at about that share, and etching is a net loss of the metal. Such rates assume an endless supply of gas. Self-limited growth needn't be saturated, since the cycle may clear the residues that stop a reactant by itself. A window is where growth is self-limited, the metal's share of the deposit is within 9 at.% of the film's, the precursor doesn't go on depositing with its residues, and no foreign solid is named. One is named only if it's favoured at the end of every dose (in unlimited growth, of the precursor's), among the elements and the incomplete set of compounds, nearly all binary, that were calculated. The face also has to hold over one atom a nm² of each of its foreign elements, even if only in whole ligands, so a solid may be favoured within a window too. Of several, the one that gains most for each of its atoms is named, though another may be more stable. All four functionals put every checked deposition from a halide, a carbonyl or RuO4 too far uphill, by about half of its enthalpy's mean size, so a lack of growth, or etching, may be false even where they agree.", "doubt": "The precursor's carbon has no sink in the model's main runs, so any that stays shuts the face, and limits the growth by assumption. A lack of deposition by the precursor alone, or a window's upper end, is therefore no sign that it's stable. In the other limit, if its carbon can also become graphite with no barrier, which may be too easy, the precursor alone first goes on depositing at 150 °C in rev-vdW-DF2. Only bare C atoms and chains become graphite, so any other fragments can jam the face, and delay that by over 100 K. Near or below the simulated amounts of CHC*, DFT's layers rebuild the face or react, so their saturation is unsure, and a real face may go on reacting. Whether rev-vdW-DF2 has a window rests on which adsorbates are assumed to crowd each other.", "rev-vdW-DF2": {"°C": [100, 150, 200, 250, 300, 350, 400], "Rh in a cycle": [0.03, 1.3, 4.5, 4.5, 6.0, 16, 51], "Rh from the precursor alone, with no sink for its carbon": [0.0079, 0, 0.009, 0.26, 1.7, 11, 47], "Rh from the precursor alone, if its residues can form solids, and its carbon graphite, with no barrier": [0.013, 1.1, 26, 460, 4900, 30000, 100000], "C left in broken ligands by its first dose": [5.2, 6.8, 14, 12, 11, 11, 11], "at_100_°C_where_the_cycles_give_no_growth": {"left_on_each_nm2": {"CO*": 11, "I*": 7.0, "CH3C*": 0.35, "H*": 0.14}, "most_limiting_step": "CO* → CO(g), in the dose and purge of Rh(acac)(CO)2. Its barrier on the bare face is 2.10 eV. Made ten times faster both ways, it raises the growth a few cycles later from 0.029 to 0.14, the most of 19 tried that pile up no residue. Over the last 20 of 200 more cycles the mean growth is 0.13 with that haste, and 0.028 without."}}, "r²SCAN+rVV10": {"outcomes": {"50 °C": "no growth of Rh, with solid RhI3 favoured", "75 °C": "no growth of Rh, with solid C favoured", "100 to 150 °C": "no growth of Rh", "175 to 325 °C": "self-limited growth", "350 to 650 °C": "unlimited growth, with solid C favoured"}, "°C": [100, 150, 200, 250, 300, 350, 400], "Rh in a cycle": [0, 0.1, 2.9, 5.0, 4.9, 7.1, 19], "Rh from the precursor alone, with no sink for its carbon": [0, 0.029, 0, 0.042, 0.4, 2.4, 14], "Rh from the precursor alone, if its residues can form solids, and its carbon graphite, with no barrier": [0.0082, 0.077, 3.3, 69, 860, 7000, 40000], "C left in broken ligands by its first dose": [8.6, 6.2, 9.4, 14, 12, 12, 12], "at_150_°C_where_the_cycles_give_no_growth": {"left_on_each_nm2": {"CO*": 11, "I*": 7.0, "H*": 1.2, "CH*": 0.26}, "most_limiting_step": "CO* → CO(g), in the dose and purge of Rh(acac)(CO)2. Its barrier on the bare face is 2.30 eV. Made ten times faster both ways, it raises the growth a few cycles later from 0.1 to 0.48, the most of 17 tried that pile up no residue. Over the last 20 of 200 more cycles the mean growth is 0.39 with that haste, and 0.1 without."}}, "optB88-vdW": {"outcomes": {"50 to 100 °C": "no growth of Rh, with solid C favoured", "125 to 175 °C": "self-limited growth, with solid C favoured", "200 to 225 °C": "self-limited growth", "250 to 650 °C": "unlimited growth, with solid C favoured"}, "°C": [100, 150, 200, 250, 300, 350, 400], "Rh in a cycle": [0.088, 2.8, 5.5, 6.7, 26, 150, 520], "Rh from the precursor alone, with no sink for its carbon": [0.021, 0, 0.16, 2.5, 22, 140, 510], "Rh from the precursor alone, if its residues can form solids, and its carbon graphite, with no barrier": [0.02, 2.9, 15, 160, 2500, 26000, 120000], "C left in broken ligands by its first dose": [9.2, 9.7, 15, 12, 11, 10, 10], "at_100_°C_where_the_cycles_give_no_growth": {"left_on_each_nm2": {"CO*": 7.6, "I*": 7.0, "CH3C*": 2.5, "CH*": 0.075}, "most_limiting_step": "CO* → CO(g), in the dose and purge of Rh(acac)(CO)2. Its barrier on the bare face is 2.00 eV. Made ten times faster both ways, it raises the growth a few cycles later from 0.088 to 0.31, the most of 18 tried that pile up no residue. Over the last 20 of 200 more cycles the mean growth is 0.17 with that haste, and 0.088 without."}}, "RPBE": {"outcomes": {"50 to 175 °C": "no growth of Rh, with solid C favoured", "200 to 400 °C": "self-limited growth, with solid C favoured", "425 to 650 °C": "self-limited growth"}, "°C": [100, 150, 200, 250, 300, 350, 400], "Rh in a cycle": [0.043, 0.075, 0.22, 0.42, 0.57, 0.65, 0.7], "Rh from the precursor alone, with no sink for its carbon": [0.0064, 0, 0, 0, 0, 0, 0], "Rh from the precursor alone, if its residues can form solids, and its carbon graphite, with no barrier": [0.021, 0.55, 3.9, 23, 150, 210, 120], "C left in broken ligands by its first dose": [1.8, 1.8, 2.5, 3.0, 2.8, 2.6, 2.5], "at_175_°C_where_the_cycles_give_no_growth": {"left_on_each_nm2": {"I*": 4.3, "C*": 2.6, "CH*": 0.13}, "most_limiting_step": "CH3* + H* → CH4*, in the dose and purge of H2. Its barrier on the bare face is 0.44 eV. Made ten times faster both ways, it raises the growth a few cycles later from 0.12 to 0.33, the most of 25 tried that pile up no residue. Over the last 20 of 200 more cycles the mean growth is 0.33 with that haste, and 0.12 without."}}, "rev-vdW-DF2, if every adsorbate crowds every other": {"50 to 100 °C": "no growth of Rh", "125 to 150 °C": "no growth of Rh, with solid C favoured", "175 to 200 °C": "no growth of Rh", "225 °C": "unlimited growth", "250 to 650 °C": "unlimited growth, with solid C favoured"}, "rev-vdW-DF2, if a metal atom can join or leave the film with one halogen, as at a kink": {"50 °C": "no growth of Rh, with solid C favoured", "75 to 100 °C": "no growth of Rh", "125 to 175 °C": "self-limited growth, with solid C favoured", "200 to 275 °C": "self-limited growth", "300 to 650 °C": "unlimited growth, with solid C favoured"}}, "one_simulated_cycle": {"about": "Cycle 3 of rev-vdW-DF2's simulation at 250 °C, on each nm². Only the largest amounts are given.", "doses": [{"dose": "Rh(acac)(CO)2", "gases_given_off_less_taken_up": {"CO(g)": 18, "H2(g)": 11, "Rh(acac)(CO)2(g)": -4.5, "C2H2(g)": 0.84, "CH2CO(g)": 0.29}, "left_after_its_purge": {"I*": 4.8, "CHC*": 4.0, "CH*": 1.5, "CH3C*": 0.66, "C2*": 0.51, "CH2C*": 0.054}}, {"dose": "HI", "gases_given_off_less_taken_up": {"HI(g)": -11000, "H2(g)": 5500, "I2(g)": 5500, "C2H2(g)": 0.14, "I(g)": 0.03, "C2H4(g)": 0.027}, "left_after_its_purge": {"I*": 7.0, "CHC*": 3.8, "CH*": 1.9, "CH3C*": 0.6, "C2*": 0.45, "CH2C*": 0.054}}, {"dose": "H2", "gases_given_off_less_taken_up": {"H2(g)": -19, "CH4(g)": 11, "HI(g)": 2.1, "C2H4(g)": 0.2}, "left_after_its_purge": {"I*": 4.8, "C*": 0.39}}]}, "simulated_window_up_to_400_°C": {"rev-vdW-DF2": "200 to 275 °C", "r²SCAN+rVV10": "175 to 325 °C", "optB88-vdW": "200 to 225 °C", "RPBE": "none", "agreement": "The functionals disagree on whether there is one.", "rev-vdW-DF2, if every adsorbate crowds every other": "none", "rev-vdW-DF2, if a metal atom can join or leave the film with one halogen, as at a kink": "200 to 275 °C", "what the precursor's own deposition leaves of each window if its carbon can also become graphite with no barrier": {"rev-vdW-DF2": "none", "r²SCAN+rVV10": "none", "optB88-vdW": "none"}, "caveat": "Within rev-vdW-DF2's window, a long dose of the precursor by itself favours solid C. It might go on decomposing on that solid, which the model can't show, so a real window may end far lower.", "solids_within_a_cycle": "At 250 °C rev-vdW-DF2 favours solid C after Rh(acac)(CO)2, by 1.16 eV an atom; and C after HI, by 0.83 eV an atom. The model keeps such atoms on top, for another dose to remove, so a real film may be less pure, or that solid.", "self-limited growth, without the window's other conditions": {"rev-vdW-DF2": "125 to 275 °C", "r²SCAN+rVV10": "175 to 325 °C", "optB88-vdW": "125 to 225 °C", "RPBE": "200 to 400 °C"}}}